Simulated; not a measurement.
{"formula": "ZrNBr", "space_group": "R-3m", "property": "point defect", "of": {"defect": "C on N's site"}, "method": {"name": "r²SCAN+rVV10 supercell at one k-point, searched from several starting structures in PBEsol, corrected for its size, and set against HSE06's band edges", "program": "VASP 6.6.1, with our DFT code for the band edges and the permittivity, and pydefect 0.10.1 for the correction", "known_error": "Twenty-four acceptors' levels were 0.26 eV from measured ones on average, and mostly too deep; formation energies were 0.5 eV off for Schottky and Frenkel pairs, nearly all in halides, and a like calculation of neutral oxygen vacancies was 0.8 eV off."}, "notes": ["Charges from +3 to −1 were calculated, in a supercell of 48 atoms whose images lie 9.6 Å apart. There, at one mean-value k-point, away from Γ, VASP relaxed 15 defect structures with PBEsol, and then, with r²SCAN+rVV10, the best at each charge that the defect held. A relaxation stops, often at its first step in the second functional, once it is predicted to gain under 4 meV more in the first or 8 meV in the second, and that gain is counted. One that runs out of steps may have up to 50 meV left. The size correction (after Kumagai and Oba) uses a static permittivity of 5.9 to 14.4 by axis.", "The remaining notes are on the crystal's structure and ground state.", "The gap in r²SCAN+rVV10 is typically 20 to 30% too narrow, by our tests."], "caution": "Some of these results are doubtful; see the notes after them.", "values": {"host_band_gap_eV": 2.37, "stable_charges": [3, 2, 0, -1], "further_charges_may_be_stable": true, "transition_levels": [{"charges": "+3/+2", "above_valence_band_eV": 0.25, "below_conduction_band_eV": 2.11}, {"charges": "+2/0", "above_valence_band_eV": 0.89, "below_conduction_band_eV": 1.47}, {"charges": "0/-1", "above_valence_band_eV": 0.9, "below_conduction_band_eV": 1.47}], "formation_energy_with_fermi_level_at_valence_band_top_eV": {"+3": -0.09, "+2": 0.16, "+1": 1.08, "0": 1.94, "-1": 2.84}, "formation_energy_with_fermi_level_in_mid_gap_eV": 1.66, "growth_for_these_energies": {"favours_the_defect": "most", "chemical_potentials_from_elements_at_0_K_eV": {"C": 0.0, "N": -2.17}, "in_equilibrium_with": ["elemental C", "solid Zr₂CBr₂ from Alexandria"]}, "unpaired_electrons": {"+3": 0, "+2": 1, "0": 1, "-1": 0}, "capture_of_a_carrier": {"charge_before": 0, "captures": "electron", "zero_phonon_line_eV": 1.47, "relaxation_energy_eV": 0.5, "mean_phonon_energy_meV": 53, "huang_rhys_factor": 9.6, "classical_barrier_to_nonradiative_capture_eV": 0.46, "emission_peak_if_radiative_eV": 0.96, "emission_width_at_300_K_eV": 0.44}}, "structure": {"cell": {"a": 3.641, "c": 29.342}, "sites": [["Zr", "6c", 0, 0, 0.1224], ["N", "6c", 0, 0, 0.1961], ["Br", "6c", 0, 0, 0.3884]], "relaxed_in": "r²SCAN+rVV10", "starting_structure": "a calculated one from the Materials Project"}, "ground_state": {"method": "r²SCAN+rVV10", "program": "our DFT code", "energy_above_hull_meV_per_atom": 0, "magnetic_order": "none"}, "notes_on_the_results": {"notes": ["Aligned by the mean electrostatic potential, HSE06's valence-band top lies 0.40 eV below r²SCAN+rVV10's, and its conduction-band bottom 0.24 eV above r²SCAN+rVV10's, whose gap is 1.73 eV with the supercell's settings. Unless it is said below, a deep level stays put while those edges move, so its depth changes by that edge's shift.", "The level (+2/0) takes more than one electron at once, but there the charge +1 lies 0.03 eV higher, so near that a negative U isn't shown.", "At a charge of −1, it has 4 Zr at 2.15 Å, where N had 4 Zr at 2.15 Å. At a charge of 0, with one unpaired electron and 40% of the atoms' spin on one C, it has 4 Zr at 2.20 to 2.24 Å, where N had 4 Zr at 2.15 Å. At a charge of +2, with one unpaired electron and 57% of the atoms' spin on one C and one N, it has 1 N at 1.42 Å and 2 Zr at 2.18 to 2.24 Å, where N had 4 Zr at 2.15 Å (of which 2 Zr are now 2.51 Å away), and lies 0.7 Å off the site. At a charge of +3, it has 1 N at 1.32 Å and 2 Zr at 2.23 Å, where N had 4 Zr at 2.15 Å (of which 2 Zr are now 2.61 Å away), and lies 0.7 Å off the site, and one N atom has moved 0.7 Å towards the defect's site.", "At a charge of 0 the defect can capture an electron from the conduction-band bottom, which frees 1.47 eV. The atoms then move, by 1.4 amu^½ Å in mass-weighted distance, and give 0.50 eV to phonons, so the emission peaks at 0.96 eV. Of that relaxation, 0.19 eV is the correction for the cell's size, mostly for the ions' polarisation beyond it. The motion and its forces are only those within the cell. By the forces that set off that motion, the phonons' mean energy is 53 meV, and so the Huang–Rhys factor is 9.6. That makes the band 0.38 eV wide at half its height in the cold, and 0.44 eV at 300 K. The two states' parabolas cross 0.46 eV up, which is the classical barrier to capture without light. Any error in HSE06's gap passes into these energies. Stiff modes rule the phonons' mean energy, so the Huang–Rhys factor is a lower bound. In our tests in GaN, this method's emission peaks were 0.15 to 0.9 eV too low.", "That near the valence-band top, and at so high a charge, (+3/+2) may not lie in the gap at all, given the error of the correction for the cell's size.", "Br₂ and N₂ are taken as no richer than at 1000 K and 1 bar, and all else is at 0 K. With the Fermi level less than 0.03 eV above the valence-band top its energy is below zero, so it would form until it had pushed the Fermi level back.", "The level (+3/+2) lies inside r²SCAN's own valence band, and would leave the gap if it moved with that edge to HSE06's. Only the nearest neighbours are listed, so longer bonds may be left out."]}, "run_times": {"this_property": ["Our DFT code, r²SCAN single point, 2 runs (6 atoms): 6 s (100 k-points) and 9 s (432 k-points) on 4 vCPUs (AMD EPYC).", "Our DFT code, r²SCAN single point with band energies, 2 runs (6 atoms, 100 k-points): 7 s (bands at 33 k-points) and 8 s (bands at 81 k-points) on 4 vCPUs (AMD EPYC).", "Our DFT code, HSE06 single point with band energies (6 atoms, 100 k-points, bands at 1 k-point): 21 s on 16 vCPUs (AMD EPYC).", "Our DFT code, r²SCAN single point with band energies (6 atoms, 169 k-points, bands at 4 k-points): 6 s on 4 vCPUs (AMD EPYC).", "Our DFT code, r²SCAN DFPT Γ-point phonons, permittivity and Born charges with their ground state (6 atoms, 169 k-points, further k-points of its own for the field's response): 14 s on 16 vCPUs (AMD EPYC).", "pydefect, finite-size charge corrections, 24 runs: 2 to 5 s each on 4 vCPUs (AMD EPYC), summing to 63 s.", "Its runs, timed or not, include those on the perfect crystal, and any on an element, but not those behind its hull of competing phases."]}}